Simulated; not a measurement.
{"series": "The slip by 1/6[1 1 -2] on (1 1 1), beside an intrinsic fault, as in twinning in fcc crystals", "what_changes": "the crystal", "about": "These values are gathered from the members' own records, and the series may have further members that aren't given here. A pair of members is compared in the methods that have both. The methods disagree on it if two put it in opposite orders, each by more than any stated margin, and it's otherwise too close to tell if one is within that margin. Signs are counted likewise. A percentage is null where the mean size is within the margin. Agreement between methods doesn't show that they're right.", "quantities": [{"quantity": "the highest energy on the straight path, in mJ/m²", "methods_and_checks": [{"for": ["Al", "Cu", "Ru", "Rh", "Pd", "Ag", "Ir", "Pt", "Au", "Pb"], "about": "r²SCAN relaxed a member in the DFT code, with plane waves and PAW, and any other functional is a single point on that structure, scaled to its own volume but for HSE06 and TASK. The energy of slip hasn't been checked against measurements."}, {"for": ["Co", "Ni"], "about": "The energy of slip hasn't been checked against measurements."}], "members": [{"member": "Al", "r2SCAN": 278.0, "PBEsol": 221.0, "RPBE": 204.0, "LDA": 225.0}, {"member": "Co"}, {"member": "Ni"}, {"member": "Cu", "r2SCAN": 213.0, "PBEsol": 216.0, "RPBE": 174.0, "LDA": 229.0}, {"member": "Ru", "r2SCAN": 187.0, "PBEsol": 241.0, "RPBE": 182.0, "LDA": 255.0}, {"member": "Rh", "r2SCAN": 648.0, "PBEsol": 669.0, "RPBE": 559.0, "LDA": 701.0}, {"member": "Pd", "r2SCAN": 294.0, "PBEsol": 325.0, "RPBE": 250.0, "LDA": 348.0}, {"member": "Ag", "r2SCAN": 112.0, "PBEsol": 134.0, "RPBE": 90.0, "LDA": 146.0}, {"member": "Ir", "r2SCAN": 988.0, "PBEsol": 970.0, "RPBE": 859.0, "LDA": 997.0}, {"member": "Pt", "r2SCAN": 416.0, "PBEsol": 438.0, "RPBE": 366.0, "LDA": 453.0}, {"member": "Au", "r2SCAN": 90.4, "PBEsol": 106.0, "RPBE": 77.8, "LDA": 107.0}, {"member": "Pb", "r2SCAN": 77.9, "PBEsol": 80.6, "RPBE": 77.8, "LDA": 79.9}]}]}